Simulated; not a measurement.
{"formula": "Ni", "space_group": "Fm-3m", "property": "relaxed structure and ground state", "method": {"name": "BEEF-vdW", "program": "VASP 6.6.1", "in_general": "The crystal is relaxed with density functional theory in VASP, a plane-wave PAW code, using BEEF-vdW, a nonlocal van der Waals functional that was trained on molecules, solids and surfaces, with spin. DFT starts from a learned potential's guess (PET-MAD or PET-OMat) where that lies near the starting structure, and from the starting structure too where the guess goes far. A few collinear magnetic orders are tried wherever a moment survives, and the relaxation keeps the starting symmetry unless such an order lowers it. All this is at 0 K, for perfectly ordered crystals, without zero-point energy, spin–orbit coupling or a Hubbard U. VASP gives the energies, forces and stresses, and our own optimiser moves the atoms and the cell, with the stress corrected for the finite cutoff."}, "values": {"volume_Å3_per_atom": 11.15, "density_g_per_cm3": 8.74, "formation_energy_eV_per_atom": 0.0, "band_gap_eV": 0.0, "magnetic_order": "ferromagnetic", "net_spin_moment_μB_per_formula_unit": 0.67, "largest_atomic_spin_moment_μB": 0.71}, "structure": {"cell": {"a": 3.546}, "sites": [["Ni", "4a", 0, 0, 0]], "relaxed_in": "BEEF-vdW", "starting_structure": "a measured one from the Crystallography Open Database", "before_relaxation": {"space_group": "Fm-3m", "cell": {"a": 3.524}, "sites": [["Ni", "4a", 0, 0, 0]]}}, "measured": ["Measured at 293 K: a = 3.524 Å (Suh et al., Journal of Materials Science, 1988; COD 9013024). The relaxed volume is 1.9% larger."], "notes_on_the_results": {"notes": ["Relaxed Ni: space group Fm-3m, 1 atom in the primitive cell, 11.15 Å³ per atom, 8.74 g/cm³", "Neighbours: Ni has 12 Ni at 2.51 Å [cuboctahedron].", "Formation energy: 0.000 eV per atom, from ferromagnetic fcc Ni (space group Fm-3m).", "Magnetism: ferromagnetic, with a net moment of 0.67 μB per formula unit (μ₀M = 0.695 T). The moments within atomic spheres, whose radii are about 0.4 of each atom's shortest bond and so grow with it, are Ni 0.71 μB.", "This is the lowest state found from seven collinear starts. On the structure relaxed from parallel spins, rougher runs with fewer k-points give the states these energies in meV per Ni, by the share of Ni–Ni pairs that are opposed: parallel, 0; 1/4 at 2.51 Å (0.6 μB on Ni), +48; 1/3 at 2.51 Å (0.5 μB on Ni), +63; half at 2.51 Å (0.4 μB on Ni), +65. With each relaxed and with the full k-points, the best other state of short period lies 64 meV per Ni higher. An order that turns over less often, as with two layers up and two down, or unevenly, as with one spin in four, lies closer to parallel spins, at +48 meV per Ni in the rougher runs, but isn't counted as the best other state. The list leaves out further states, from +70 up.", "Band gap (BEEF-vdW): none, so it is a metal. The density of states at the Fermi level, averaged over about 0.1 eV, is 1.68 per eV per atom. Its spin polarisation is 81%, in favour of the minority spin."]}, "run_times": {"this_calculation": ["VASP, BEEF-vdW single point, 10 runs (light settings): from 9 s (1 atom, 15×15×15 k-mesh) to 2.6 min (4 atoms, 864 k-points, spin-polarised) on 16 vCPUs, summing to 7.1 min.", "The learned potential PET-OMat, finite-difference Hessian to precondition DFT's relaxation, 4 runs: from 8 s to 12 s (both of those: 1 atom) on 4 vCPUs (Intel Xeon), summing to 38 s.", "VASP, BEEF-vdW relaxation, 4 runs (spin-polarised, 3 steps): from 79 s (1 atom, 16×16×16 k-mesh) to 4.0 min (2 atoms, 5,324 k-points) on 16 vCPUs, summing to 9.3 min.", "VASP, BEEF-vdW single point with band energies (1 atom, 21×21×21 k-mesh, bands at 298 k-points, spin-polarised): 25 s on 16 vCPUs (Intel Xeon).", "Together these used 4.5 vCPU-hours."]}}